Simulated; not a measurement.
{"material": "amorphous Ba₀.₆Sc₀.₄O₁.₂ on GaN", "family": "amorphous insulators on GaN and silicon carbide", "design": {"channel": "GaN", "host": "Ba", "guest": "Sc", "share": 0.4, "nitrogen": 0}, "what": "one periodic stack of amorphous Ba₀.₆Sc₀.₄O₁.₂ and GaN(0001), with two interfaces", "formula": "Ba27Ga120Sc18H18N120O63", "method": "Quenched from the melt with the learned potential PET-MAD, and partly relaxed in r²SCAN with the channel's inner planes held. The barriers use this stack's line-up, HSE06 edges for the channel, and dielectric-dependent PBE0 edges for the vibrating glass. The channel is two mirrored halves, whose backs are capped with hydrogen and face each other across a gap.", "check_against_measurements": {"summary": "Barriers for holes were compared with 18 photoemission values from three groups, mostly of simple oxides on GaN. A change of insulator within one group's values was 0.63 eV off, against 1.03 eV for predicting no change, but among the metal oxides alone it was hardly better than predicting no change. Barriers for electrons failed the same check (1.6 eV off, no better than no change), and oxynitrides, the interface's own dipole and the other properties are unchecked.", "properties": {"barrier for holes": {"bar": "missed, with an error in a change of 0.63 eV, where 0.5 was allowed and predicting no change gives 1.03", "least_change_taken_as_resolved": "0.65 eV"}}, "failed": {"barrier for electrons": "an error in a change of 1.63 eV, against a bar of 0.50 and 1.60 for predicting no change"}}, "known_limit": "Against 12 measured cases on GaN and SiC, ten of this method's conduction edges were within about 0.8 eV, as often high as low. MgO's was about 3 eV too low, and that of an oxide of Al and Ti 1.5 eV too high. So a change in the barrier for electrons between insulators was no better than predicting none.", "caveats": ["By our own rule, a cell is partly crystallised if its cations' strongest Bragg peak is over half a perfect crystal's. Glassy ones have 0.15 to 0.4 of it, and some lie between.", "The hybrid's gaps of these glasses can miss those of real films by about 2 eV either way. Silica's is 9.9 eV against a measured 8.9 (Afanas'ev and Stesmans, 2000), and MgO's barriers on GaN are 2.3 eV for holes and 0.1 for electrons, against a measured 1.2 and 2.8 (Supardan and colleagues, 2019)."], "quench_ps": 13.8, "partly_crystallised": false, "strongest_bragg_peak_of_the_cations": 0.34, "barriers_ev": {"electrons": 0.883, "holes": 0.739}, "r2scan_gap_at_one_k_point_ev": 2.044, "largest_force_left_ev_angstrom": 0.443, "structure_from_learned_potential": {"lattice_angstrom": [[9.567, 5.524, 0.0], [-9.567, 5.524, 0.0], [0.0, 0.0, 51.719]], "sites_fractional": [["Ga", 0.997, 0.4988, 0.5452], ["Ga", 0.1631, 0.8298, 0.5397], ["Ga", 0.998, 0.0001, 0.5411], ["Ga", 0.1607, 0.327, 0.5434], ["Ga", 0.3324, 0.6615, 0.5429], ["Ga", 0.3274, 0.1613, 0.5419], ["Ga", 0.5004, 0.4951, 0.5421], ["Ga", 0.6674, 0.8326, 0.5432], ["Ga", 0.4987, 0.9987, 0.5407], ["Ga", 0.6636, 0.3302, 0.5417], ["Ga", 0.8266, 0.6611, 0.5426], ["Ga", 0.8317, 0.1695, 0.5423], ["N", 0.1655, 0.6622, 0.5304], ["N", 0.331, 0.9977, 0.5293], ["N", 0.1641, 0.1643, 0.5294], ["N", 0.3309, 0.4946, 0.5312], ["N", 0.4988, 0.8299, 0.5305], ["N", 0.4953, 0.3272, 0.5295], ["N", 0.6637, 0.6653, 0.53], ["N", 0.8317, 0.0012, 0.5302], ["N", 0.6645, 0.1644, 0.5293], ["N", 0.8312, 0.4976, 0.5304], ["N", 0.9949, 0.8303, 0.5298], ["N", 0.9984, 0.3344, 0.5306], ["Ga", 0.1662, 0.6648, 0.4925], ["Ga", 0.3333, 0.0004, 0.4917], ["Ga", 0.1666, 0.1669, 0.492], ["Ga", 0.3329, 0.499, 0.4928], ["Ga", 0.5, 0.8324, 0.4924], ["Ga", 0.4995, 0.3326, 0.4921], ["Ga", 0.6665, 0.6667, 0.4924], ["Ga", 0.8328, 0.0003, 0.4924], ["Ga", 0.6669, 0.1668, 0.4919], ["Ga", 0.8338, 0.4998, 0.4927], ["Ga", 0.9987, 0.8328, 0.492], ["Ga", 1.0, 0.334, 0.4928], ["N", 0.0, 0.5, 0.4799], ["N", 0.1667, 0.8333, 0.4799], ["N", 0.0, 0.0, 0.4799], ["N", 0.1667, 0.3333, 0.4799], ["N", 0.3333, 0.6667, 0.4799], ["N", 0.3333, 0.1667, 0.4799], ["N", 0.5, 0.5, 0.4799], ["N", 0.6667, 0.8333, 0.4799], ["N", 0.5, 0.0, 0.4799], ["N", 0.6667, 0.3333, 0.4799], ["N", 0.8333, 0.6667, 0.4799], ["N", 0.8333, 0.1667, 0.4799], ["Ga", 0.0, 0.5, 0.4421], ["Ga", 0.1667, 0.8333, 0.4421], ["Ga", 0.0, 0.0, 0.4421], ["Ga", 0.1667, 0.3333, 0.4421], ["Ga", 0.3333, 0.6667, 0.4421], ["Ga", 0.3333, 0.1667, 0.4421], ["Ga", 0.5, 0.5, 0.4421], ["Ga", 0.6667, 0.8333, 0.4421], ["Ga", 0.5, 0.0, 0.4421], ["Ga", 0.6667, 0.3333, 0.4421], ["Ga", 0.8333, 0.6667, 0.4421], ["Ga", 0.8333, 0.1667, 0.4421], ["N", 0.1667, 0.6667, 0.4297], ["N", 0.3333, 1.0, 0.4297], ["N", 0.1667, 0.1667, 0.4297], ["N", 0.3333, 0.5, 0.4297], ["N", 0.5, 0.8333, 0.4297], ["N", 0.5, 0.3333, 0.4297], ["N", 0.6667, 0.6667, 0.4297], ["N", 0.8333, 1.0, 0.4297], ["N", 0.6667, 0.1667, 0.4297], ["N", 0.8333, 0.5, 0.4297], ["N", 0.0, 0.8333, 0.4297], ["N", 1.0, 0.3333, 0.4297], ["Ga", 0.1667, 0.6667, 0.3918], ["Ga", 0.3333, 1.0, 0.3918], ["Ga", 0.1667, 0.1667, 0.3918], ["Ga", 0.3333, 0.5, 0.3918], ["Ga", 0.5, 0.8333, 0.3918], ["Ga", 0.5, 0.3333, 0.3918], ["Ga", 0.6667, 0.6667, 0.3918], ["Ga", 0.8333, 1.0, 0.3918], ["Ga", 0.6667, 0.1667, 0.3918], ["Ga", 0.8333, 0.5, 0.3918], ["Ga", 0.0, 0.8333, 0.3918], ["Ga", 1.0, 0.3333, 0.3918], ["N", 0.0, 0.5, 0.3795], ["N", 0.1667, 0.8333, 0.3795], ["N", 0.0, 0.0, 0.3795], ["N", 0.1667, 0.3333, 0.3795], ["N", 0.3333, 0.6667, 0.3795], ["N", 0.3333, 0.1667, 0.3795], ["N", 0.5, 0.5, 0.3795], ["N", 0.6667, 0.8333, 0.3795], ["N", 0.5, 0.0, 0.3795], ["N", 0.6667, 0.3333, 0.3795], ["N", 0.8333, 0.6667, 0.3795], ["N", 0.8333, 0.1667, 0.3795], ["Ga", 0.0, 0.5, 0.3416], ["Ga", 0.1667, 0.8333, 0.3416], ["Ga", 0.0, 0.0, 0.3416], ["Ga", 0.1667, 0.3333, 0.3416], ["Ga", 0.3333, 0.6667, 0.3416], ["Ga", 0.3333, 0.1667, 0.3416], ["Ga", 0.5, 0.5, 0.3416], ["Ga", 0.6667, 0.8333, 0.3416], ["Ga", 0.5, 0.0, 0.3416], ["Ga", 0.6667, 0.3333, 0.3416], ["Ga", 0.8333, 0.6667, 0.3416], ["Ga", 0.8333, 0.1667, 0.3416], ["N", 0.1667, 0.6667, 0.3293], ["N", 0.3333, 1.0, 0.3293], ["N", 0.1667, 0.1667, 0.3293], ["N", 0.3333, 0.5, 0.3293], ["N", 0.5, 0.8333, 0.3293], ["N", 0.5, 0.3333, 0.3293], ["N", 0.6667, 0.6667, 0.3293], ["N", 0.8333, 1.0, 0.3293], ["N", 0.6667, 0.1667, 0.3293], ["N", 0.8333, 0.5, 0.3293], ["N", 0.0, 0.8333, 0.3293], ["N", 1.0, 0.3333, 0.3293], ["H", 0.3333, 1.0, 0.3095], ["H", 0.1667, 0.1667, 0.3095], ["H", 0.3333, 0.5, 0.3095], ["H", 0.5, 0.8333, 0.3095], ["H", 0.6667, 0.6667, 0.3095], ["H", 0.6667, 0.1667, 0.3095], ["H", 0.8333, 0.5, 0.3095], ["H", 0.0, 0.8333, 0.3095], ["H", 1.0, 0.3333, 0.3095], ["Ga", 0.9988, 0.5047, 0.9974], ["Ga", 0.1744, 0.8366, 0.9984], ["Ga", 0.0038, 0.0039, 0.9974], ["Ga", 0.1706, 0.3332, 0.9994], ["Ga", 0.3314, 0.6613, 0.9986], ["Ga", 0.3324, 0.1673, 0.9995], ["Ga", 0.5045, 0.5025, 0.9989], ["Ga", 0.665, 0.8312, 0.008], ["Ga", 0.5125, 0.0019, 0.9987], ["Ga", 0.6672, 0.3331, 0.9967], ["Ga", 0.8391, 0.6741, 0.9995], ["Ga", 0.832, 0.1675, 0.0103], ["N", 0.1675, 0.6661, 0.0116], ["N", 0.3432, 0.0021, 0.0113], ["N", 0.1638, 0.166, 0.0128], ["N", 0.3357, 0.4986, 0.0124], ["N", 0.4972, 0.8297, 0.0131], ["N", 0.5024, 0.3348, 0.0114], ["N", 0.6695, 0.6671, 0.0134], ["N", 0.8347, 0.9992, 0.0128], ["N", 0.6673, 0.1709, 0.0139], ["N", 0.832, 0.5021, 0.0113], ["N", 0.0075, 0.8406, 0.0119], ["N", 0.002, 0.3356, 0.012], ["Ga", 0.1666, 0.667, 0.0493], ["Ga", 0.3339, 0.0001, 0.0492], ["Ga", 0.1666, 0.1666, 0.0499], ["Ga", 0.3343, 0.5001, 0.0498], ["Ga", 0.4966, 0.8327, 0.0509], ["Ga", 0.5004, 0.3333, 0.0492], ["Ga", 0.6668, 0.6634, 0.0512], ["Ga", 0.8359, 0.999, 0.052], ["Ga", 0.6628, 0.1676, 0.0513], ["Ga", 0.8329, 0.4995, 0.0491], ["Ga", 0.0017, 0.8344, 0.0495], ["Ga", 0.0047, 0.3382, 0.0507], ["N", 0.0, 0.5, 0.0626], ["N", 0.1667, 0.8333, 0.0626], ["N", 0.0, 0.0, 0.0626], ["N", 0.1667, 0.3333, 0.0626], ["N", 0.3333, 0.6667, 0.0626], ["N", 0.3333, 0.1667, 0.0626], ["N", 0.5, 0.5, 0.0626], ["N", 0.6667, 0.8333, 0.0626], ["N", 0.5, 0.0, 0.0626], ["N", 0.6667, 0.3333, 0.0626], ["N", 0.8333, 0.6667, 0.0626], ["N", 0.8333, 0.1667, 0.0626], ["Ga", 0.0, 0.5, 0.1004], ["Ga", 0.1667, 0.8333, 0.1004], ["Ga", 0.0, 0.0, 0.1004], ["Ga", 0.1667, 0.3333, 0.1004], ["Ga", 0.3333, 0.6667, 0.1004], ["Ga", 0.3333, 0.1667, 0.1004], ["Ga", 0.5, 0.5, 0.1004], ["Ga", 0.6667, 0.8333, 0.1004], ["Ga", 0.5, 0.0, 0.1004], ["Ga", 0.6667, 0.3333, 0.1004], ["Ga", 0.8333, 0.6667, 0.1004], ["Ga", 0.8333, 0.1667, 0.1004], ["N", 0.1667, 0.6667, 0.1128], ["N", 0.3333, 1.0, 0.1128], ["N", 0.1667, 0.1667, 0.1128], ["N", 0.3333, 0.5, 0.1128], ["N", 0.5, 0.8333, 0.1128], ["N", 0.5, 0.3333, 0.1128], ["N", 0.6667, 0.6667, 0.1128], ["N", 0.8333, 1.0, 0.1128], ["N", 0.6667, 0.1667, 0.1128], ["N", 0.8333, 0.5, 0.1128], ["N", 0.0, 0.8333, 0.1128], ["N", 1.0, 0.3333, 0.1128], ["Ga", 0.1667, 0.6667, 0.1506], ["Ga", 0.3333, 1.0, 0.1506], ["Ga", 0.1667, 0.1667, 0.1506], ["Ga", 0.3333, 0.5, 0.1506], ["Ga", 0.5, 0.8333, 0.1506], ["Ga", 0.5, 0.3333, 0.1506], ["Ga", 0.6667, 0.6667, 0.1506], ["Ga", 0.8333, 1.0, 0.1506], ["Ga", 0.6667, 0.1667, 0.1506], ["Ga", 0.8333, 0.5, 0.1506], ["Ga", 0.0, 0.8333, 0.1506], ["Ga", 1.0, 0.3333, 0.1506], ["N", 0.0, 0.5, 0.163], ["N", 0.1667, 0.8333, 0.163], ["N", 0.0, 0.0, 0.163], ["N", 0.1667, 0.3333, 0.163], ["N", 0.3333, 0.6667, 0.163], ["N", 0.3333, 0.1667, 0.163], ["N", 0.5, 0.5, 0.163], ["N", 0.6667, 0.8333, 0.163], ["N", 0.5, 0.0, 0.163], ["N", 0.6667, 0.3333, 0.163], ["N", 0.8333, 0.6667, 0.163], ["N", 0.8333, 0.1667, 0.163], ["Ga", 0.0, 0.5, 0.2009], ["Ga", 0.1667, 0.8333, 0.2009], ["Ga", 0.0, 0.0, 0.2009], ["Ga", 0.1667, 0.3333, 0.2009], ["Ga", 0.3333, 0.6667, 0.2009], ["Ga", 0.3333, 0.1667, 0.2009], ["Ga", 0.5, 0.5, 0.2009], ["Ga", 0.6667, 0.8333, 0.2009], ["Ga", 0.5, 0.0, 0.2009], ["Ga", 0.6667, 0.3333, 0.2009], ["Ga", 0.8333, 0.6667, 0.2009], ["Ga", 0.8333, 0.1667, 0.2009], ["N", 0.1667, 0.6667, 0.2132], ["N", 0.3333, 1.0, 0.2132], ["N", 0.1667, 0.1667, 0.2132], ["N", 0.3333, 0.5, 0.2132], ["N", 0.5, 0.8333, 0.2132], ["N", 0.5, 0.3333, 0.2132], ["N", 0.6667, 0.6667, 0.2132], ["N", 0.8333, 1.0, 0.2132], ["N", 0.6667, 0.1667, 0.2132], ["N", 0.8333, 0.5, 0.2132], ["N", 0.0, 0.8333, 0.2132], ["N", 1.0, 0.3333, 0.2132], ["H", 0.3333, 1.0, 0.233], ["H", 0.1667, 0.1667, 0.233], ["H", 0.3333, 0.5, 0.233], ["H", 0.5, 0.8333, 0.233], ["H", 0.6667, 0.6667, 0.233], ["H", 0.6667, 0.1667, 0.233], ["H", 0.8333, 0.5, 0.233], ["H", 0.0, 0.8333, 0.233], ["H", 1.0, 0.3333, 0.233], ["O", 0.6614, 0.307, 0.962], ["Sc", 0.0199, 0.849, 0.9458], ["Sc", 0.21, 0.3232, 0.7932], ["Ba", 0.1078, 0.1686, 0.7205], ["Sc", 0.4478, 0.4576, 0.7011], ["Ba", 0.1459, 0.4687, 0.6101], ["O", 0.7731, 0.6805, 0.7773], ["O", 0.8648, 0.9377, 0.6759], ["Ba", 0.6487, 0.4019, 0.7722], ["Ba", 0.8266, 0.4965, 0.6121], ["Sc", 0.8224, 0.0158, 0.5971], ["O", 0.3116, 0.4514, 0.7255], ["O", 0.153, 0.463, 0.7847], ["O", 0.1311, 0.9334, 0.809], ["O", 0.1371, 0.296, 0.5783], ["Sc", 0.0297, 0.4252, 0.7521], ["O", 0.3401, 0.3249, 0.921], ["O", 0.3385, 0.6681, 0.5796], ["O", 0.9734, 0.075, 0.6242], ["Ba", 0.8586, 0.1539, 0.6626], ["Ba", 0.8477, 0.7656, 0.7107], ["O", 0.985, 0.0137, 0.9619], ["O", 0.6455, 0.3084, 0.577], ["Ba", 0.2322, 0.6592, 0.8281], ["Ba", 0.5729, 0.8155, 0.9403], ["Ba", 0.9075, 0.2976, 0.8147], ["O", 0.4858, 0.9955, 0.577], ["O", 0.365, 0.5849, 0.9121], ["O", 0.9961, 0.5027, 0.5804], ["O", 0.9576, 0.5247, 0.8222], ["O", 0.6806, 0.0222, 0.6232], ["O", 0.4251, 0.5388, 0.6682], ["Ba", 0.2349, 0.3665, 0.8815], ["Ba", 0.8924, 0.9748, 0.8993], ["Ba", 0.4316, 0.0809, 0.9373], ["O", 0.5175, 0.1659, 0.7456], ["O", 0.9848, 0.7866, 0.6293], ["O", 0.835, 0.6686, 0.5783], ["Ba", 0.5279, 0.6482, 0.6071], ["Ba", 0.5096, 0.6157, 0.7597], ["O", 0.2976, 0.1553, 0.9656], ["O", 0.9616, 0.2847, 0.7223], ["O", 0.1264, 0.2437, 0.8282], ["O", 0.8092, 0.1642, 0.5782], ["O", 0.0383, 0.9034, 0.7457], ["Sc", 0.6366, 0.1414, 0.598], ["Sc", 0.0295, 0.0268, 0.824], ["O", 0.7389, 0.8767, 0.7449], ["O", 0.4176, 0.8752, 0.9102], ["Ba", 0.721, 0.0937, 0.7406], ["O", 0.5267, 0.5346, 0.9639], ["O", 0.0909, 0.157, 0.7723], ["O", 0.9642, 0.9346, 0.8573], ["Sc", 0.0194, 0.9571, 0.6522], ["Sc", 0.425, 0.7378, 0.8846], ["O", 0.2156, 0.6721, 0.8741], ["Ba", 0.8958, 0.2459, 0.9497], ["O", 0.279, 0.7605, 0.6805], ["O", 0.345, 0.6508, 0.9638], ["O", 0.0186, 0.5348, 0.6494], ["Sc", 0.2991, 0.3018, 0.6549], ["Sc", 0.4753, 0.3075, 0.5958], ["Sc", 0.1607, 0.1655, 0.6011], ["O", 0.6141, 0.0628, 0.6898], ["Ba", 0.6297, 0.2889, 0.7055], ["O", 0.4385, 0.6677, 0.8468], ["O", 0.405, 0.3687, 0.7847], ["O", 0.2175, 0.1021, 0.6384], ["Sc", 0.9972, 0.828, 0.5918], ["Sc", 0.1696, 0.1722, 0.9394], ["Sc", 0.8767, 0.891, 0.7707], ["O", 0.8459, 0.9512, 0.8061], ["O", 0.64, 0.8148, 0.8883], ["O", 0.0385, 0.2253, 0.9136], ["Ba", 0.4077, 0.0575, 0.6557], ["O", 0.5244, 0.4846, 0.5771], ["O", 0.1738, 0.8361, 0.963], ["O", 0.5782, 0.0048, 0.9663], ["O", 0.8444, 0.3385, 0.7691], ["O", 0.1381, 0.0038, 0.9183], ["O", 0.3117, 0.1571, 0.5783], ["O", 0.2968, 0.8142, 0.6286], ["Ba", 0.169, 0.65, 0.9301], ["O", 0.6198, 0.5244, 0.722], ["O", 0.1289, 0.2721, 0.6708], ["O", 0.9536, 0.7186, 0.9155], ["Ba", 0.1538, 0.4972, 0.6913], ["O", 0.5693, 0.2418, 0.6238], ["Sc", 0.1283, 0.738, 0.6535], ["Ba", 0.2821, 0.0865, 0.7734], ["Ba", 0.1229, 0.8439, 0.8792], ["Sc", 0.3511, 0.4767, 0.9449], ["O", 0.0834, 0.6093, 0.7375], ["Ba", 0.0014, 0.6843, 0.7858], ["Sc", 0.3212, 0.8301, 0.5917], ["O", 0.1683, 0.3341, 0.9637], ["O", 0.9976, 0.998, 0.5777], ["O", 0.3392, 0.3563, 0.6175], ["O", 0.0925, 0.8655, 0.6789], ["O", 0.4055, 0.2715, 0.6853], ["O", 0.1614, 0.8324, 0.5759], ["Ba", 0.2246, 0.852, 0.7195], ["Ba", 0.7141, 0.5156, 0.9353], ["O", 0.6855, 0.8418, 0.5788], ["Ba", 0.527, 0.8229, 0.6686], ["Ba", 0.6891, 0.751, 0.8427], ["O", 0.9849, 0.485, 0.9628], ["O", 0.8411, 0.7108, 0.9654]]}, "structure_after_r2scan": {"lattice_angstrom": [[9.567, 5.524, 0.0], [-9.567, 5.524, 0.0], [0.0, 0.0, 51.719]], "sites_fractional": [["Ga", 0.9998, 0.5016, 0.5455], ["Ga", 0.1663, 0.8327, 0.5403], ["Ga", 0.0017, 0.004, 0.5412], ["Ga", 0.1637, 0.331, 0.5435], ["Ga", 0.3356, 0.666, 0.5433], ["Ga", 0.3308, 0.165, 0.5421], ["Ga", 0.5046, 0.4994, 0.5419], ["Ga", 0.6713, 0.8372, 0.5433], ["Ga", 0.5026, 0.003, 0.5407], ["Ga", 0.6676, 0.3342, 0.5416], ["Ga", 0.8304, 0.6658, 0.5436], ["Ga", 0.835, 0.1728, 0.5421], ["N", 0.1683, 0.6655, 0.5306], ["N", 0.3338, 0.0007, 0.5295], ["N", 0.1677, 0.1683, 0.5295], ["N", 0.3342, 0.4989, 0.5313], ["N", 0.502, 0.8338, 0.5305], ["N", 0.4986, 0.3303, 0.5295], ["N", 0.6684, 0.67, 0.5301], ["N", 0.8354, 0.0049, 0.5301], ["N", 0.6679, 0.168, 0.5292], ["N", 0.8348, 0.5024, 0.5307], ["N", 0.9987, 0.8338, 0.5301], ["N", 0.0014, 0.3378, 0.5305], ["Ga", 0.1665, 0.6653, 0.4927], ["Ga", 0.3336, 0.0007, 0.4919], ["Ga", 0.1671, 0.1675, 0.4921], ["Ga", 0.3332, 0.4997, 0.493], ["Ga", 0.5004, 0.8328, 0.4926], ["Ga", 0.4998, 0.3328, 0.4922], ["Ga", 0.6674, 0.6675, 0.4925], ["Ga", 0.8332, 0.0007, 0.4924], ["Ga", 0.6672, 0.1671, 0.4919], ["Ga", 0.8344, 0.5008, 0.4929], ["Ga", 0.9991, 0.833, 0.4923], ["Ga", 0.0004, 0.3346, 0.4929], ["N", 0.0, 0.5, 0.4799], ["N", 0.1667, 0.8333, 0.4799], ["N", 0.0, 0.0, 0.4799], ["N", 0.1667, 0.3333, 0.4799], ["N", 0.3333, 0.6667, 0.4799], ["N", 0.3333, 0.1667, 0.4799], ["N", 0.5, 0.5, 0.4799], ["N", 0.6667, 0.8333, 0.4799], ["N", 0.5, 0.0, 0.4799], ["N", 0.6667, 0.3333, 0.4799], ["N", 0.8333, 0.6667, 0.4799], ["N", 0.8333, 0.1667, 0.4799], ["Ga", 0.0, 0.5, 0.4421], ["Ga", 0.1667, 0.8333, 0.4421], ["Ga", 0.0, 0.0, 0.4421], ["Ga", 0.1667, 0.3333, 0.4421], ["Ga", 0.3333, 0.6667, 0.4421], ["Ga", 0.3333, 0.1667, 0.4421], ["Ga", 0.5, 0.5, 0.4421], ["Ga", 0.6667, 0.8333, 0.4421], ["Ga", 0.5, 0.0, 0.4421], ["Ga", 0.6667, 0.3333, 0.4421], ["Ga", 0.8333, 0.6667, 0.4421], ["Ga", 0.8333, 0.1667, 0.4421], ["N", 0.1667, 0.6667, 0.4297], ["N", 0.3333, 1.0, 0.4297], ["N", 0.1667, 0.1667, 0.4297], ["N", 0.3333, 0.5, 0.4297], ["N", 0.5, 0.8333, 0.4297], ["N", 0.5, 0.3333, 0.4297], ["N", 0.6667, 0.6667, 0.4297], ["N", 0.8333, 1.0, 0.4297], ["N", 0.6667, 0.1667, 0.4297], ["N", 0.8333, 0.5, 0.4297], ["N", 0.0, 0.8333, 0.4297], ["N", 1.0, 0.3333, 0.4297], ["Ga", 0.1667, 0.6667, 0.3918], ["Ga", 0.3333, 1.0, 0.3918], ["Ga", 0.1667, 0.1667, 0.3918], ["Ga", 0.3333, 0.5, 0.3918], ["Ga", 0.5, 0.8333, 0.3918], ["Ga", 0.5, 0.3333, 0.3918], ["Ga", 0.6667, 0.6667, 0.3918], ["Ga", 0.8333, 1.0, 0.3918], ["Ga", 0.6667, 0.1667, 0.3918], ["Ga", 0.8333, 0.5, 0.3918], ["Ga", 0.0, 0.8333, 0.3918], ["Ga", 1.0, 0.3333, 0.3918], ["N", 0.0, 0.5, 0.3795], ["N", 0.1667, 0.8333, 0.3795], ["N", 0.0, 0.0, 0.3795], ["N", 0.1667, 0.3333, 0.3795], ["N", 0.3333, 0.6667, 0.3795], ["N", 0.3333, 0.1667, 0.3795], ["N", 0.5, 0.5, 0.3795], ["N", 0.6667, 0.8333, 0.3795], ["N", 0.5, 0.0, 0.3795], ["N", 0.6667, 0.3333, 0.3795], ["N", 0.8333, 0.6667, 0.3795], ["N", 0.8333, 0.1667, 0.3795], ["Ga", 0.0, 0.5, 0.3416], ["Ga", 0.1667, 0.8333, 0.3416], ["Ga", 0.0, 0.0, 0.3416], ["Ga", 0.1667, 0.3333, 0.3416], ["Ga", 0.3333, 0.6667, 0.3416], ["Ga", 0.3333, 0.1667, 0.3416], ["Ga", 0.5, 0.5, 0.3416], ["Ga", 0.6667, 0.8333, 0.3416], ["Ga", 0.5, 0.0, 0.3416], ["Ga", 0.6667, 0.3333, 0.3416], ["Ga", 0.8333, 0.6667, 0.3416], ["Ga", 0.8333, 0.1667, 0.3416], ["N", 0.1667, 0.6667, 0.3293], ["N", 0.3333, 1.0, 0.3293], ["N", 0.1667, 0.1667, 0.3293], ["N", 0.3333, 0.5, 0.3293], ["N", 0.5, 0.8333, 0.3293], ["N", 0.5, 0.3333, 0.3293], ["N", 0.6667, 0.6667, 0.3293], ["N", 0.8333, 1.0, 0.3293], ["N", 0.6667, 0.1667, 0.3293], ["N", 0.8333, 0.5, 0.3293], ["N", 0.0, 0.8333, 0.3293], ["N", 1.0, 0.3333, 0.3293], ["H", 0.3333, 1.0, 0.3095], ["H", 0.1667, 0.1667, 0.3095], ["H", 0.3333, 0.5, 0.3095], ["H", 0.5, 0.8333, 0.3095], ["H", 0.6667, 0.6667, 0.3095], ["H", 0.6667, 0.1667, 0.3095], ["H", 0.8333, 0.5, 0.3095], ["H", 0.0, 0.8333, 0.3095], ["H", 1.0, 0.3333, 0.3095], ["Ga", 0.996, 0.5024, 0.9976], ["Ga", 0.1729, 0.8351, 0.9985], ["Ga", 0.0032, 0.0025, 0.998], ["Ga", 0.1689, 0.3325, 0.9995], ["Ga", 0.3299, 0.6606, 0.9987], ["Ga", 0.3308, 0.1667, 0.9993], ["Ga", 0.503, 0.5016, 0.9988], ["Ga", 0.6642, 0.8307, 0.0078], ["Ga", 0.5102, 1.0, 0.998], ["Ga", 0.6647, 0.3311, 0.9969], ["Ga", 0.8371, 0.6726, 0.9996], ["Ga", 0.8319, 0.167, 0.0105], ["N", 0.1656, 0.6648, 0.0115], ["N", 0.3418, 0.0014, 0.011], ["N", 0.1631, 0.1657, 0.0129], ["N", 0.3348, 0.498, 0.0124], ["N", 0.4964, 0.8293, 0.013], ["N", 0.5008, 0.334, 0.0114], ["N", 0.6683, 0.6664, 0.0134], ["N", 0.8343, 0.9986, 0.0131], ["N", 0.6659, 0.1685, 0.0135], ["N", 0.83, 0.5007, 0.0114], ["N", 0.0063, 0.8389, 0.0119], ["N", 0.0015, 0.3355, 0.0123], ["Ga", 0.1662, 0.6667, 0.0492], ["Ga", 0.3339, 0.0001, 0.049], ["Ga", 0.1667, 0.1667, 0.0499], ["Ga", 0.3342, 0.5, 0.0497], ["Ga", 0.4963, 0.8327, 0.0507], ["Ga", 0.5, 0.3333, 0.0491], ["Ga", 0.6667, 0.6634, 0.051], ["Ga", 0.8358, 0.9987, 0.0519], ["Ga", 0.6623, 0.1673, 0.0511], ["Ga", 0.8325, 0.4996, 0.0491], ["Ga", 0.0017, 0.8342, 0.0494], ["Ga", 0.0048, 0.3383, 0.0507], ["N", 0.0, 0.5, 0.0626], ["N", 0.1667, 0.8333, 0.0626], ["N", 0.0, 0.0, 0.0626], ["N", 0.1667, 0.3333, 0.0626], ["N", 0.3333, 0.6667, 0.0626], ["N", 0.3333, 0.1667, 0.0626], ["N", 0.5, 0.5, 0.0626], ["N", 0.6667, 0.8333, 0.0626], ["N", 0.5, 0.0, 0.0626], ["N", 0.6667, 0.3333, 0.0626], ["N", 0.8333, 0.6667, 0.0626], ["N", 0.8333, 0.1667, 0.0626], ["Ga", 0.0, 0.5, 0.1004], ["Ga", 0.1667, 0.8333, 0.1004], ["Ga", 0.0, 0.0, 0.1004], ["Ga", 0.1667, 0.3333, 0.1004], ["Ga", 0.3333, 0.6667, 0.1004], ["Ga", 0.3333, 0.1667, 0.1004], ["Ga", 0.5, 0.5, 0.1004], ["Ga", 0.6667, 0.8333, 0.1004], ["Ga", 0.5, 0.0, 0.1004], ["Ga", 0.6667, 0.3333, 0.1004], ["Ga", 0.8333, 0.6667, 0.1004], ["Ga", 0.8333, 0.1667, 0.1004], ["N", 0.1667, 0.6667, 0.1128], ["N", 0.3333, 1.0, 0.1128], ["N", 0.1667, 0.1667, 0.1128], ["N", 0.3333, 0.5, 0.1128], ["N", 0.5, 0.8333, 0.1128], ["N", 0.5, 0.3333, 0.1128], ["N", 0.6667, 0.6667, 0.1128], ["N", 0.8333, 1.0, 0.1128], ["N", 0.6667, 0.1667, 0.1128], ["N", 0.8333, 0.5, 0.1128], ["N", 0.0, 0.8333, 0.1128], ["N", 1.0, 0.3333, 0.1128], ["Ga", 0.1667, 0.6667, 0.1506], ["Ga", 0.3333, 1.0, 0.1506], ["Ga", 0.1667, 0.1667, 0.1506], ["Ga", 0.3333, 0.5, 0.1506], ["Ga", 0.5, 0.8333, 0.1506], ["Ga", 0.5, 0.3333, 0.1506], ["Ga", 0.6667, 0.6667, 0.1506], ["Ga", 0.8333, 1.0, 0.1506], ["Ga", 0.6667, 0.1667, 0.1506], ["Ga", 0.8333, 0.5, 0.1506], ["Ga", 0.0, 0.8333, 0.1506], ["Ga", 1.0, 0.3333, 0.1506], ["N", 0.0, 0.5, 0.163], ["N", 0.1667, 0.8333, 0.163], ["N", 0.0, 0.0, 0.163], ["N", 0.1667, 0.3333, 0.163], ["N", 0.3333, 0.6667, 0.163], ["N", 0.3333, 0.1667, 0.163], ["N", 0.5, 0.5, 0.163], ["N", 0.6667, 0.8333, 0.163], ["N", 0.5, 0.0, 0.163], ["N", 0.6667, 0.3333, 0.163], ["N", 0.8333, 0.6667, 0.163], ["N", 0.8333, 0.1667, 0.163], ["Ga", 0.0, 0.5, 0.2009], ["Ga", 0.1667, 0.8333, 0.2009], ["Ga", 0.0, 0.0, 0.2009], ["Ga", 0.1667, 0.3333, 0.2009], ["Ga", 0.3333, 0.6667, 0.2009], ["Ga", 0.3333, 0.1667, 0.2009], ["Ga", 0.5, 0.5, 0.2009], ["Ga", 0.6667, 0.8333, 0.2009], ["Ga", 0.5, 0.0, 0.2009], ["Ga", 0.6667, 0.3333, 0.2009], ["Ga", 0.8333, 0.6667, 0.2009], ["Ga", 0.8333, 0.1667, 0.2009], ["N", 0.1667, 0.6667, 0.2132], ["N", 0.3333, 1.0, 0.2132], ["N", 0.1667, 0.1667, 0.2132], ["N", 0.3333, 0.5, 0.2132], ["N", 0.5, 0.8333, 0.2132], ["N", 0.5, 0.3333, 0.2132], ["N", 0.6667, 0.6667, 0.2132], ["N", 0.8333, 1.0, 0.2132], ["N", 0.6667, 0.1667, 0.2132], ["N", 0.8333, 0.5, 0.2132], ["N", 0.0, 0.8333, 0.2132], ["N", 1.0, 0.3333, 0.2132], ["H", 0.3333, 1.0, 0.233], ["H", 0.1667, 0.1667, 0.233], ["H", 0.3333, 0.5, 0.233], ["H", 0.5, 0.8333, 0.233], ["H", 0.6667, 0.6667, 0.233], ["H", 0.6667, 0.1667, 0.233], ["H", 0.8333, 0.5, 0.233], ["H", 0.0, 0.8333, 0.233], ["H", 1.0, 0.3333, 0.233], ["O", 0.6565, 0.301, 0.9624], ["Sc", 0.0175, 0.8459, 0.946], ["Sc", 0.2074, 0.3371, 0.7896], ["Ba", 0.135, 0.1971, 0.7168], ["Sc", 0.4821, 0.5005, 0.6974], ["Ba", 0.1571, 0.4816, 0.6107], ["O", 0.801, 0.7073, 0.7802], ["O", 0.9239, 0.9937, 0.6811], ["Ba", 0.6821, 0.4346, 0.7866], ["Ba", 0.8402, 0.511, 0.6131], ["Sc", 0.8317, 0.0245, 0.5972], ["O", 0.349, 0.4965, 0.7219], ["O", 0.1222, 0.4535, 0.7809], ["O", 0.1178, 0.9533, 0.809], ["O", 0.1419, 0.3058, 0.5785], ["Sc", 0.0097, 0.4368, 0.7481], ["O", 0.3238, 0.3235, 0.921], ["O", 0.3454, 0.6791, 0.5798], ["O", 0.984, 0.0798, 0.6243], ["Ba", 0.8775, 0.1783, 0.663], ["Ba", 0.8899, 0.7912, 0.712], ["O", 0.9812, 0.0084, 0.9626], ["O", 0.6551, 0.3165, 0.5768], ["Ba", 0.1826, 0.5843, 0.8309], ["Ba", 0.5696, 0.8023, 0.9402], ["Ba", 0.884, 0.2631, 0.8056], ["O", 0.4957, 0.0063, 0.577], ["O", 0.3694, 0.5963, 0.9133], ["O", 0.0012, 0.5069, 0.5806], ["O", 0.8882, 0.4848, 0.814], ["O", 0.6952, 0.0363, 0.6233], ["O", 0.4556, 0.5677, 0.6626], ["Ba", 0.203, 0.3657, 0.8837], ["Ba", 0.8797, 0.9591, 0.9011], ["Ba", 0.4133, 0.0686, 0.9366], ["O", 0.4889, 0.1286, 0.7451], ["O", 0.0112, 0.8124, 0.6305], ["O", 0.8466, 0.6819, 0.5793], ["Ba", 0.5371, 0.6533, 0.607], ["Ba", 0.5519, 0.6389, 0.7575], ["O", 0.2944, 0.1557, 0.9654], ["O", 0.9776, 0.3025, 0.7194], ["O", 0.1272, 0.2774, 0.8261], ["O", 0.8161, 0.1705, 0.5779], ["O", 0.0692, 0.9217, 0.7486], ["Sc", 0.6475, 0.1529, 0.5981], ["Sc", 0.0341, 0.0547, 0.8257], ["O", 0.7775, 0.8998, 0.7451], ["O", 0.3574, 0.8729, 0.9016], ["Ba", 0.7252, 0.0876, 0.7345], ["O", 0.5236, 0.5335, 0.9637], ["O", 0.0848, 0.1606, 0.7716], ["O", 0.9659, 0.961, 0.8588], ["Sc", 0.049, 0.9878, 0.6531], ["Sc", 0.4036, 0.7426, 0.8832], ["O", 0.1808, 0.5988, 0.8767], ["Ba", 0.8742, 0.2343, 0.9506], ["O", 0.3021, 0.7861, 0.6812], ["O", 0.3401, 0.65, 0.964], ["O", 0.0439, 0.5658, 0.6487], ["Sc", 0.3216, 0.3371, 0.6533], ["Sc", 0.487, 0.3177, 0.5954], ["Sc", 0.1725, 0.1803, 0.6011], ["O", 0.634, 0.089, 0.6889], ["Ba", 0.6394, 0.3138, 0.7162], ["O", 0.4296, 0.7304, 0.8437], ["O", 0.4074, 0.3875, 0.7844], ["O", 0.2395, 0.1327, 0.6388], ["Sc", 0.0093, 0.8429, 0.5927], ["Sc", 0.1594, 0.1695, 0.9401], ["Sc", 0.917, 0.933, 0.7719], ["O", 0.8538, 0.991, 0.8069], ["O", 0.6206, 0.8295, 0.8891], ["O", 0.0161, 0.21, 0.9155], ["Ba", 0.4324, 0.0988, 0.6597], ["O", 0.5381, 0.4936, 0.5764], ["O", 0.1725, 0.8339, 0.963], ["O", 0.5683, 0.9958, 0.9651], ["O", 0.8131, 0.3369, 0.7604], ["O", 0.1341, 0.0015, 0.9191], ["O", 0.3199, 0.1657, 0.5783], ["O", 0.3271, 0.844, 0.6296], ["Ba", 0.1547, 0.636, 0.9302], ["O", 0.6492, 0.5596, 0.7194], ["O", 0.1503, 0.3151, 0.6667], ["O", 0.9505, 0.7162, 0.9157], ["Ba", 0.171, 0.526, 0.6912], ["O", 0.5834, 0.2578, 0.6237], ["Sc", 0.1551, 0.7694, 0.6535], ["Ba", 0.3017, 0.1101, 0.776], ["Ba", 0.1256, 0.8455, 0.8802], ["Sc", 0.3457, 0.4761, 0.9449], ["O", 0.0777, 0.6268, 0.7352], ["Ba", 0.0267, 0.713, 0.7852], ["Sc", 0.3333, 0.8439, 0.5923], ["O", 0.1631, 0.3334, 0.964], ["O", 0.0071, 0.0089, 0.5775], ["O", 0.352, 0.3747, 0.6152], ["O", 0.1307, 0.9029, 0.6791], ["O", 0.4187, 0.3042, 0.6857], ["O", 0.1692, 0.8396, 0.5765], ["Ba", 0.2605, 0.8846, 0.721], ["Ba", 0.7135, 0.5095, 0.9358], ["O", 0.6941, 0.8521, 0.5786], ["Ba", 0.5317, 0.8497, 0.6631], ["Ba", 0.6785, 0.7988, 0.8405], ["O", 0.9729, 0.4771, 0.9631], ["O", 0.8372, 0.7063, 0.9654]]}, "definitions": "The barrier for holes is the channel's valence edge less the insulator's, and that for electrons is the insulator's conduction edge less the channel's. By our own rule, the glass's valence edge passes over one filled level for every 20 anions, which in oxides usually puts it 0.2 to 0.7 eV under the highest, and with nitrogen can put it further. Its conduction edge passes over up to as many empty levels that are spread over fewer than ten atoms.", "run_times": ["r²SCAN and HSE06 on the channel's crystal (4 atoms): 11 s on 16 vCPUs (Intel Xeon).", "melt, quench and vibrations of the glass with PET-MAD, 6 runs (99 atoms): 2,919 to 3,101 s each on 4 vCPUs (AMD EPYC).", "r²SCAN relaxation of the glass in the DFT code, 6 runs (99 atoms): 276 to 1,023 s each on 16 vCPUs (AMD EPYC, Intel Xeon).", "levels of the glass in the DFT code, once with HSE06 and twice with dielectric-dependent PBE0, 6 runs (99 atoms): 337 to 772 s each on 16 vCPUs (AMD EPYC, Intel Xeon).", "melt and quench of the insulator on the channel with PET-MAD, 10 runs (276 atoms): 1,122 to 2,822 s each on 16 vCPUs (AMD EPYC).", "r²SCAN relaxation of the stack in the DFT code, 10 runs (366 atoms): 577 to 1,699 s each on 16 vCPUs (AMD EPYC, Intel Xeon)."]}